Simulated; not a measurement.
{"formula": "LiCrV(PO4)2F2", "space_group": "P1", "property": "refractive index and optical absorption", "method": {"name": "r²SCAN+U by independent particles, moved to HSE06's gap, without excitons, local fields, phonons or spin–orbit coupling", "program": "dft", "known_error": "We have no test on magnets, and in our tests on 54 other crystals with direct gaps over 1.2 eV, it missed the refractive index measured below the gap by 3% on average."}, "notes": ["The onsets share the error of HSE06's gap. In our tests on 44 magnetic insulators of 3d metals, HSE06 missed the measured gap, mostly an edge of absorption, by 0.7 eV on average, and was usually too wide.", "Coordinates of k are in the reciprocal axes of the conventional cell.", "The remaining notes are on the crystal's structure and ground state.", "In our tests on oxides, the gap in r²SCAN with a U missed measured ones by 0.5 eV on average, and was about as often too wide as too narrow.", "r²SCAN+U can choose the wrong magnetic order, or give one to a crystal that really has none."], "caution": "Some of these results are doubtful; see the notes after them.", "structure": {"cell": {"a": 5.075, "b": 5.255, "c": 7.207, "alpha": 109.87, "beta": 106.32, "gamma": 97.27}, "sites": [["Li", "1a", 0, 0, 0], ["Cr", "1a", 0.5714, 0.9316, 0.3222], ["V", "1a", 0.0648, 0.4271, 0.8131], ["P", "1a", 0.4994, 0.5536, 0.575], ["P", "1a", 0.63, 0.3127, 0.0639], ["O", "1a", 0.3073, 0.2223, 0.9442], ["O", "1a", 0.328, 0.5567, 0.7274], ["O", "1a", 0.419, 0.259, 0.41], ["O", "1a", 0.4214, 0.7675, 0.4876], ["O", "1a", 0.7226, 0.0983, 0.1525], ["O", "1a", 0.724, 0.6106, 0.2233], ["O", "1a", 0.7922, 0.2859, 0.905], ["O", "1a", 0.8138, 0.6456, 0.7213], ["F", "1a", 0.2119, 0.7552, 0.081], ["F", "1a", 0.9208, 0.109, 0.5567]], "relaxed_in": "r²SCAN+U (U = 1 eV on Cr and 1 eV on V)", "starting_structure": "a calculated one from the Materials Project"}, "values": {"refractive_index_at_long_wavelengths": 1.85, "electronic_permittivity": 3.45, "refractive_index_at_589_nm": 1.94, "refractive_index_at_589_nm_by_polarisation": {"at 59° from c": 1.77, "at 24° from b": 1.86, "at 36° from a": 2.2}, "birefringence_at_long_wavelengths": 0.297, "birefringence_at_589_nm": 0.422, "abbe_number": null, "onset_of_direct_absorption_at_1_per_μm_eV": 2.63, "onset_above_band_gap_eV": 0.12, "onset_of_direct_absorption_at_10_per_μm_eV": 3.03, "direct_absorption_at_589_nm_per_μm": 0, "efficiency_of_an_ideal_solar_cell_0.5_μm_thick_by_direct_absorption_percent": 9.6}, "ground_state": {"method": "r²SCAN+U", "program": "dft", "energy_above_hull_meV_per_atom": 5, "magnetic_order": "ferromagnetic"}, "notes_on_the_results": {"notes": ["Every transition is moved up by 1.40 eV, which makes the least direct gap 2.55 eV, as in HSE06. The band gap in HSE06 is 2.51 eV, and without phonons nothing is absorbed between the two.", "The transition across r²SCAN+U's least direct gap, at the zone-boundary point k = (0, 0.5, 0), is weak: its Kane energy 2|p|²/m is 0.02 eV, as a mean over polarisations. No transition at that point up to 3.0 eV higher has a mean Kane energy of 1 eV.", "Some polarisation reaches 1 per μm at 2.60 eV, and at 2.94 eV all of them do, a spread of 0.35 eV. The first polarisation lies at 34° from a and the last at 53° from a, 85° apart.", "Up to 10 eV, the mean ε₂, smoothed by 0.1 eV, has peaks of 1.1 at 2.8 eV, 1.5 at 4.2 eV, 2.0 at 5.0 eV and 2.5 at 7.2 eV.", "The mean index rises by 0.1587 from 656 to 486 nm, for an Abbe number of 6.0, which doesn't count, since the crystal absorbs at or near those wavelengths.", "The mean indices, the absorption, its onsets and the efficiency are from n and k averaged over the three principal polarisations, whose permittivities are the eigenvalues of the complex tensor. The electronic permittivity is the mean of those eigenvalues in the static limit, and so needn't be the mean index squared.", "Sunlight (AM1.5G) offers 6.0 mA/cm² above the band gap of 2.51 eV, of which a film 500 nm thick on a mirror, with no reflection at its front, absorbs 4.7. With only the radiative loss of a perfect absorber with that gap, a film's efficiency would be 9.6%. That is as uncertain as the absorption near the edge.", "The shift exceeds the gap that it corrects, so the strength of the absorption near the edge is uncertain. Where that absorption is strong, the index is uncertain too, even at long wavelengths. In a magnet one shift for all transitions is crude, and those within an ion's own shell, which colour many such crystals, are missing."]}, "run_times": {"this_property": ["HSE06 single point with band energies (15 atoms, 48 k-points, bands at 6 k-points, spin-polarised): 59 s on 16 vCPUs (Intel Xeon).", "r²SCAN+U single point with independent-particle optics (15 atoms, 320 k-points, 160-point k-mesh for the optics, 103 bands, k·p interpolation between the k-points, spin-polarised): 59 s on 16 vCPUs (AMD EPYC).", "r²SCAN+U single point with independent-particle optics (15 atoms, 320 k-points, 1 k-point for the optics, 29 empty bands, spin-polarised): 57 s on 16 vCPUs (AMD EPYC).", "Together these used 47 vCPU-minutes."]}}